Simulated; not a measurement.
{"formula": "GdScS3", "space_group": "Pnma", "property": "relaxed structure and ground state", "method": {"name": "PBEsol", "program": "VASP 6.6.1", "in_general": "The crystal is relaxed with density functional theory in VASP, a plane-wave PAW code, using PBEsol, a GGA functional, with spin. DFT starts from a learned potential's guess (PET-MAD or PET-OMat) where that lies near the starting structure, and from the starting structure too where the guess goes far. A few collinear magnetic orders are tried wherever a moment survives, and the relaxation keeps the starting symmetry unless such an order lowers it. All this is at 0 K, for perfectly ordered crystals, without zero-point energy, spin–orbit coupling, a Hubbard U or long-range dispersion forces. VASP gives the energies, forces and stresses, and our own optimiser moves the atoms and the cell, with the stress corrected for the finite cutoff."}, "caution": "Some of these results are doubtful; see the notes after them.", "values": {"volume_Å3_per_atom": 20.73, "density_g_per_cm3": 4.78, "formation_energy_eV_per_atom": -2.066, "band_gap_eV": 1.13, "least_direct_gap_eV": 1.16, "magnetic_order": "antiferromagnetic", "net_spin_moment_μB_per_formula_unit": 0.0, "largest_atomic_spin_moment_μB": 6.88}, "structure": {"cell": {"a": 7.01, "b": 9.382, "c": 6.304}, "sites": [["Gd", "4c", 0.1047, 0.25, 0.4585], ["Sc", "4a", 0, 0, 0], ["S", "4c", 0.4571, 0.25, 0.6404], ["S", "8d", 0.1834, 0.5676, 0.672]], "relaxed_in": "PBEsol", "starting_structure": "a measured one from the Crystallography Open Database", "before_relaxation": {"space_group": "Pnma", "cell": {"a": 7.036, "b": 9.457, "c": 6.383}, "sites": [["Gd", "4c", 0.0985, 0.25, 0.4626], ["Sc", "4a", 0, 0, 0], ["S", "4c", 0.4553, 0.25, 0.6385], ["S", "8d", 0.1849, 0.5669, 0.6752]]}}, "measured": ["Measured at an unlisted temperature: a = 7.036 Å, b = 9.457 Å and c = 6.383 Å (Jin et al., Journal of Solid State Chemistry 182, 1075, 2009; COD 1528608). The relaxed volume is 2.4% smaller. In the measured cell, the relaxed fractional coordinates put every atom within 0.06 Å of its measured place."], "notes_on_the_results": {"notes": ["Relaxed GdScS₃: space group Pnma, 20 atoms in the primitive cell, 20.73 Å³ per atom, 4.78 g/cm³", "Neighbours: Gd has 8 S (6 at 2.72 to 2.90 and 2 at 3.32 Å) [1 more S at 3.92 Å]. Sc has 6 S (2 at 2.52, 2 at 2.53 and 2 at 2.55 Å) [ScS₆ octahedron]. S1 has 2 Sc at 2.53 Å and 2 Gd at 2.72 and 2.73 Å. S2 has 2 Sc at 2.52 and 2.55 Å and 3 Gd (1 at 2.77, 1 at 2.90 and 1 at 3.32 Å). The shortest Gd–Sc distance is 3.64 Å.", "Formation energy: −2.066 eV per atom, from hcp Gd (space group P6_3/mmc, antiferromagnetic in PBEsol, unlike the real metal), hcp Sc (space group P6_3/mmc) and orthorhombic S₈ (space group Fddd).", "Magnetism: undecided, since the lowest states are too close to rank with confidence. One has a net moment of 3.5 μB per formula unit, and the results here are for another, which is antiferromagnetic, with no net moment. Spins are opposed in all of the Gd–Gd pairs at 4.38 Å and in none at 4.94 Å. The spins form alternating (001) layers, 3.2 Å apart. The pairs that S bridges at over 140° are Gd–S–Gd at 6.01 Å (150°), all opposed. The moments within atomic spheres, whose radii are about 0.4 of each atom's shortest bond and so grow with it, are Gd ±6.88 μB.", "This is the lowest state found from 13 collinear starts. On the structure relaxed from parallel spins, rougher runs with fewer k-points give the states these energies in meV per Gd, by the share of Gd–Gd pairs that are opposed: all at 4.38 Å, half at 4.94 Å, all at 5.08 Å, half at 6.01 Å and none at 6.30 Å, −1.3; this order (all at 4.38 Å, none at 4.94 Å, all at 5.08 Å, all at 6.01 Å and none at 6.30 Å), −1.2; all at 4.38 Å, all at 4.94 Å, all at 5.08 Å, none at 6.01 Å and none at 6.30 Å, −1.1; half at 4.38 Å, half at 4.94 Å, half at 5.08 Å, half at 6.01 Å and none at 6.30 Å, −1.1; parallel, 0. With the full k-points, and relaxed only where that promised a gain, this state lies 1.1 meV per Gd below parallel spins. This order promised next to none, so its structure is the one to which the parallel start relaxed. The order that is lowest in the list has no final run to set against this one, so the pattern of the opposed spins is in doubt. In the rougher runs, an opposed order at −1.1 meV per Gd has a gap in PBEsol that is 0.15 eV wider than parallel spins'. The list leaves out further states, from −1.0 up.", "Band gap (PBEsol): 1.13 eV, indirect, from Γ to the zone-boundary point k = (0.5, 0, 0.5). The least direct gap is 1.16 eV, at Γ. Here k is in the reciprocal axes of the conventional cell."], "on_the_method": {"caveats": ["This order promised next to none, so its structure is the one to which the parallel start relaxed. The order that is lowest in the list has no final run to set against this one, so the pattern of the opposed spins is in doubt."]}}, "run_times": {"this_calculation": ["VASP, PBEsol single point, 21 runs (spin-polarised): from 95 s (20 atoms, 18 k-points, light settings) to 9.3 min (40 atoms, 8 k-points, light settings) on 32 vCPUs, summing to 90 min.", "The learned potential PET-OMat, finite-difference Hessian to precondition DFT's relaxation (20 atoms): 10 s on 4 vCPUs (AMD EPYC).", "VASP, PBEsol relaxation (20 atoms, 18 k-points, spin-polarised, 3 steps): 6.1 min on 32 vCPUs (Intel Xeon).", "VASP, PBEsol single point with band energies (20 atoms, 72 k-points, bands at 113 k-points, spin-polarised): 22 min on 32 vCPUs (Intel Xeon).", "Together these used 63 vCPU-hours."]}}